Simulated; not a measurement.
{"property": "adsorption energy", "adsorbate": "AlCl3", "adsorbate_name": "aluminium trichloride", "adsorbate_formula": "AlCl3", "surface": "bare α-Al₂O₃(0001)", "series": ["Adsorption of the methylaluminium chlorides on bare α-Al₂O₃(0001), changing the number of Cl", "Adsorption of compounds of Al on bare α-Al₂O₃(0001), changing the ligands", "Adsorption of the compounds MCl3 on bare α-Al₂O₃(0001), changing the central atom M", "Adsorption of AlCl3 on bare oxides, changing the oxide", "Adsorption of AlCl3 on bare Al₂O₃, changing its form and face", "Adsorption of AlCl3 on α-Al₂O₃(0001), changing how the surface is ended"], "definition": "The energy of the slab with one adsorbate, less those of the relaxed clean slab and the free adsorbate, so that a negative one means binding. It has no zero-point, thermal or spin–orbit term.", "method": "Plane-wave PAW DFT, with a dipole correction and Gaussian smearing of 0.01 eV, extrapolated to none. r²SCAN+rVV10 relaxed the slabs at a cutoff of 570 eV with the Γ point. rev-vdW-DF2, RPBE-D3, HSE06-D3 and ωB97M-V are self-consistent single points on those structures, at 510 eV (570 for ωB97M-V). D3 is the dftd3 library's, with zero damping for RPBE and Becke–Johnson damping for HSE06. The free adsorbate is in a box, at Γ. The DFT code's cutoffs are the middle of a smooth edge, and its single points have its search for lower electronic states. The slab's runs have no spin, and that with the adsorbate was tested for a magnetic state.", "slab": "The slab was cut from the bulk crystal, with 4 Al–O₃–Al layers, of which the lowest is held. Its back is bare and relaxed. Its cell has 56 Al and 84 O, and one adsorbate on one side, which is 0.73 per nm².", "search": "The learned potential PET-MAD with D3 and another learned potential proposed poses from 208 starts and 60 further moves. DFT took a few steps in 2 trials, and went on to relax 1. The search was for the whole molecule, and didn't look for its reactions, whose products may lie much lower. Starts were put in contact, so a barrier may lie between the gas and a structure here.", "known_errors": "Against 25 measured energies of small molecules on bare MgO, TiO₂ and ZnO, r²SCAN+rVV10 passed our check. It missed them by 0.12 eV on average (20% of their mean), always binding too strongly, and changes between like cases by 0.08 eV (23%). The other methods' errors in the energies were 9% in rev-vdW-DF2, 17% in RPBE-D3, 24% in HSE06-D3 and 19% in ωB97M-V. None of those adsorbates had Al or Cl, so this case counts as unchecked. In 76 adsorptions of molecules on silicon and, less often, its oxide and nitride, mostly weak ones, the mean differences from our values corrected to CCSD(T) were 8% (0.05 eV) for r²SCAN+rVV10, 10% for rev-vdW-DF2, 12% for ωB97M-V, 15% for RPBE-D3 and 17% for HSE06-D3. In 70 random cases, two searches that were at least as thorough as this one differed by over 0.05 eV in five (by up to 1.2 eV, or about 50%), and in a sixth only one of them found a minimum with the molecule whole. So a lower structure is missed in a few per cent or more. In 25 cases, 1.3 to 2 times the area moved the energy by 0.02 eV on average (1%), and 0.19 at most. In 27 cases on nine crystalline faces, a slab half as thick again moved it by 0.01 eV on average (1%) and 0.08 at most, but on rutile TiO₂(110) the thickness moved it by up to 0.3 eV (12%).", "notes": ["The energies count from a single molecule, but its vapour can be largely dimers or larger clusters, from which it would bind less strongly."], "adsorption_energy_eV": {"r²SCAN+rVV10": -5.7, "rev-vdW-DF2": -5.29, "RPBE-D3": -5.08, "HSE06-D3": -5.88, "ωB97M-V": -5.67}, "agreement": "The 5 functionals agree on the sign. They span 0.80 eV, or 14% of r²SCAN+rVV10's value.", "the_same_from_half_of_Al2Cl6_eV": {"r²SCAN+rVV10": -4.98, "rev-vdW-DF2": -4.66, "RPBE-D3": -4.51, "HSE06-D3": -5.16, "ωB97M-V": -4.98}, "log10_of_the_desorption_rate_per_s": {"about": "Only an estimate, which takes the binding energy for the barrier. Its prefactor of 1e16 per second is assumed, and could be off by two or three powers of ten. Each 0.1 eV of error in the energy is about another, and r²SCAN+rVV10 mostly binds too strongly, so the true rate is probably higher, and may lie outside the range. A reaction may come first.", "150 °C": {"r²SCAN+rVV10": -52, "range_over_the_functionals": [-54, -45]}, "300 °C": {"r²SCAN+rVV10": -34, "range_over_the_functionals": [-36, -29]}}, "in_r²SCAN+rVV10": {"geometry": {"about": "A bond here is a distance within 0.4 Å of the sum of two covalent radii, or 0.3 Å with H.", "binding": "Its Al is bonded to 3 O of the surface; 3 of its Cl are each bonded to 1 Al of the surface.", "bonds_to_the_surface": {"adsorbate Al (which had bonds to 3 Cl) to surface O (which had bonds to 3 Al)": {"ang": [1.88, 1.88, 1.88], "bond_index_ICOBI": [0.4, 0.4, 0.4]}, "adsorbate Cl (which had bonds to 1 Al) to surface Al (which had bonds to 3 O)": {"ang": [2.25, 2.25, 2.25], "bond_index_ICOBI": [0.59, 0.59, 0.59]}}, "height_of_its_lowest_Al_over_the_outermost_Al_and_O_ang": 1.17, "its_most_changed_bonds_free_and_adsorbed_ang": {"Al–Cl": [[2.066, 2.388], [2.066, 2.387], [2.066, 2.386]]}, "angles_free_and_adsorbed_deg": {"at its bonded Al": [[120.0, 120.0, 120.0], [91.3, 91.3, 91.4]]}, "largest_move_in_the_slab_but_for_H_ang": {"Al": 0.38}, "shortest_distance_to_its_periodic_images_ang": 9.26}, "parts_of_the_energy_eV": {"straining_the_slab": 2.5, "straining_the_adsorbate": 3.9, "joining_the_two_in_those_shapes": -12.1}, "rVV10's_term_within_the_whole_eV": -0.43, "bader_charges_e": {"net_on_the_adsorbate's_atoms": 0.03, "at_its_closest_bonds_before_and_after": {"adsorbate Al (which had bonds to 3 Cl)": [2.44, 2.55], "surface O (which had bonds to 3 Al)": [-1.71, -1.74], "adsorbate Cl (which had bonds to 1 Al)": [-0.81, -0.84], "surface Al (which had bonds to 3 O)": [2.55, 2.56]}}, "dipole_of_the_free_adsorbate_debye": 0.0, "shift_of_the_vacuum_level_on_adsorption_eV": 0.38, "vibrations": {"about": "Harmonic and unscaled. The slab is fixed but for atoms bonded to the adsorbate (unless 6.5 or more times as heavy as their partner), so some modes are partly the slab's. The zero-point change is with all of it fixed. The adsorbed list has only modes with over 12% of their kinetic energy on the adsorbate, so it may lack the Al–O and Al–Cl stretching against the surface, in which mostly the slab's lighter atom moves. Modes against the surface are rough, and those under 100 cm⁻¹ aren't listed.", "free_per_cm": [626, 624, 385, 200, 146, 145], "adsorbed_per_cm": [590, 590, 522, 521, 456, 416, 409, 379, 379, 298, 297, 296, 220, 206, 206, 196, 159, 159, 105, 104], "change_of_zero_point_energy_on_adsorption_eV": 0.05}, "structure": {"about": "In Å, from the slab's nearest atom, with z along the outward normal.", "cell_ang": [[12.576, 0.0, 0.0], [-6.288, 10.891, 0.0], [0.0, 0.0, 28.0]], "adsorbate": ["Al 0.24 -1.41 1.21", "Cl -0.15 -3.35 2.55", "Cl -1.23 -0.11 2.55", "Cl 2.11 -0.79 2.55"], "nearest_atoms_of_the_slab": ["O 0.00 0.00 0.00", "O 1.59 -1.91 0.00", "O -0.86 -2.33 0.00", "Al -1.61 0.68 0.47", "Al 2.98 -0.86 0.47", "Al -0.64 -4.06 0.47", "Al 0.24 -1.42 -1.47", "O -2.81 -0.39 -0.11", "O 0.88 -4.57 -0.11", "O 2.66 0.72 -0.11", "Al 1.15 1.17 -0.92", "Al -2.44 -1.92 -0.92", "Al 2.02 -3.49 -0.92", "O -1.93 -5.05 -0.03", "O 4.48 -1.47 -0.03", "O -1.83 2.29 -0.03", "O 1.42 -0.27 -2.23", "O -1.34 -0.97 -2.23", "O 0.65 -3.00 -2.23"]}}, "orbital_levels_from_the_vacuum_eV": {"about": "A thin slab's edges differ from a thick crystal's, and may be those of either face. An empty level within 1.2 eV of the vacuum is left out.", "r²SCAN+rVV10": {"clean_slab_over_the_whole_zone": {"highest_filled": -6.63, "lowest_empty": -1.29}, "free_adsorbate": {"highest_filled": -8.32, "lowest_empty": -1.8}, "with_the_adsorbate_on_the_mesh": {"highest_filled": -7.02, "lowest_empty": -1.61, "shares_of_those_on_the_adsorbate": [0.0, 0.03]}}, "HSE06": {"clean_slab_over_the_whole_zone": {"highest_filled": -7.37}, "free_adsorbate": {"highest_filled": -9.01, "lowest_empty": -1.85}, "with_the_adsorbate_on_the_mesh": {"highest_filled": -7.77, "lowest_empty": -1.54, "shares_of_those_on_the_adsorbate": [0.0, 0.02]}}}, "runs_below": "They are those on the slab with its adsorbate, and any that ran out of memory. The references' had like inputs, and are left out with their warnings. The first steps were stopped after six on purpose, which the DFT code can call a failure.", "run_times": ["relaxations with a learned potential, and not DFT, 2 runs (144 atoms): 1 to 32 s each on one shared H100.", "anneals by molecular dynamics, and relaxations with a learned potential, and not DFT (144 atoms): 29 s on one shared H100.", "search for poses with the learned potential PET-MAD-S 1.6.0 and D3 (144 atoms): 822 s on 16 vCPUs (Intel Xeon).", "r²SCAN+rVV10 first steps from several poses in the DFT code (144 atoms): 86 s on 8 vCPUs (AMD EPYC).", "r²SCAN+rVV10 forces at displaced structures, for vibrations, in the DFT code (144 atoms): 1,239 s on 8 vCPUs (AMD EPYC).", "r²SCAN+rVV10 single point (144 atoms): 168 s on 8 vCPUs (AMD EPYC).", "rev-vdW-DF2 and RPBE single points (144 atoms): 29 s on 8 vCPUs (AMD EPYC).", "HSE06 single point (144 atoms): 20 s on one H200.", "ωB97M-V single point (144 atoms): 20 s on one H200."]}